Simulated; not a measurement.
{"formula": "C10H10N2S6", "space_group": "P-1", "property": "spin–orbit splittings at the band edges", "method": {"name": "r²SCAN with spin–orbit coupling", "program": "dft", "known_error": "In our tests on 11 semiconductors with no atom heavier than tellurium, r²SCAN's split-off energies were typically 5% under the measured ones (in Carrier and Wei, arXiv:cond-mat/0403409), while its gaps are usually too narrow, and its spin splittings have had only one test against measurement (Sakano et al., arXiv:1205.3005)."}, "notes": ["The bands, and so the gap, were made self-consistent with spin–orbit coupling, with no atom moved.", "The crystal has an inversion, which with time reversal keeps every level twofold, so no band's spins are split.", "Coordinates of k are in the reciprocal axes of the conventional cell."], "caution": "The crystal's structure or ground state is in some doubt; see the notes after the results.", "structure": {"cell": {"a": 7.377, "b": 8.021, "c": 12.439, "alpha": 108.99, "beta": 102.48, "gamma": 90.94}, "sites": [["C", "2i", 0.0056, 0.0082, 0.0575], ["C", "2i", 0.0489, 0.095, 0.2746], ["C", "2i", 0.05, 0.1327, 0.904], ["C", "2i", 0.0589, 0.1972, 0.7217], ["C", "2i", 0.1065, 0.6972, 0.2969], ["C", "2i", 0.3332, 0.6, 0.6561], ["C", "2i", 0.4148, 0.791, 0.8655], ["C", "2i", 0.4398, 0.9206, 0.7265], ["C", "2i", 0.4835, 0.9708, 0.9399], ["C", "2i", 0.4977, 0.4905, 0.6425], ["H", "2i", 0.0819, 0.6155, 0.3485], ["H", "2i", 0.0849, 0.114, 0.6388], ["H", "2i", 0.1273, 0.6099, 0.2135], ["H", "2i", 0.1848, 0.2831, 0.7747], ["H", "2i", 0.2333, 0.7852, 0.3447], ["H", "2i", 0.2253, 0.5353, 0.6806], ["H", "2i", 0.2721, 0.6284, 0.5768], ["H", "2i", 0.3965, 0.4428, 0.3827], ["H", "2i", 0.4517, 0.3619, 0.5747], ["H", "2i", 0.4399, 0.5316, 0.276], ["N", "2i", 0.0234, 0.077, 0.7838], ["N", "2i", 0.3918, 0.772, 0.7493], ["S", "2i", 0.0881, 0.2003, 0.1767], ["S", "2i", 0.097, 0.1997, 0.4163], ["S", "2i", 0.1366, 0.3337, 0.9919], ["S", "2i", 0.3682, 0.629, 0.9131], ["S", "2i", 0.4274, 0.9406, 0.5984], ["S", "2i", 0.4815, 0.899, 0.1432]], "relaxed_in": "r²SCAN+rVV10", "starting_structure": "a measured one from the Crystallography Open Database"}, "values": {"r²SCAN_gap_without_the_coupling_eV": 0.86, "r²SCAN_gap_with_the_coupling_eV": 0.86, "valence_top_at": "Γ", "conduction_bottom_at": "near k = (0.33, 0, 0.33)", "valence_spin_splitting_meV": 0, "valence_spin_splitting_coefficient_α_eV_Å": 0, "conduction_spin_splitting_meV": 0, "conduction_spin_splitting_coefficient_α_eV_Å": 0}, "ground_state": {"method": "r²SCAN+rVV10", "program": "dft", "energy_above_hull_meV_per_atom": 194, "magnetic_order": "none"}, "notes_on_the_results": {"notes": ["Without the coupling, neither edge is a threefold level that lies clear of the other bands, so no split-off energy is given.", "The remaining notes are on the crystal's structure and ground state.", "In our tests on crystals of molecules, so narrow a gap in r²SCAN+rVV10 was typically 25 to 40% narrower than HSE06's, which may itself be too narrow."]}, "run_times": {"this_property": ["r²SCAN single point, 2 runs (56 atoms): 13 s (18 k-points) and 28 s (72 k-points) on 16 vCPUs (Intel Xeon).", "r²SCAN single point with band energies, 3 runs (56 atoms, 48 k-points): from 27 s (bands at 51 k-points) to 76 s (bands at 101 k-points) on 16 vCPUs (Intel Xeon), summing to 2.2 min.", "r²SCAN+SOC single point with band energies (56 atoms, 24 k-points, with a search for the band edges over many further k-points): 42 s on 16 vCPUs (Intel Xeon).", "Together these used 58 vCPU-minutes."]}}